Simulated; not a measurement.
{"subject": "Segregation of Ni in place of Al to the Σ5 (210)[001] symmetric tilt boundary of Al3Sc (L12)", "series": ["Guests in place of Al at the Σ5 (210)[001] symmetric tilt boundary of Al3Sc (L12), in which the guest changes", "Ni in place of Al at the grain boundaries of Al3Sc (L12), in which the boundary changes"], "method": "Plane-wave PAW r²SCAN, at a cutoff of 480 eV, with no spin–orbit coupling, zero-point energy or entropy. The periodic cell has 168 sites and one guest for every 1.12 nm² of the boundary, 9.1 Å from its images. Its size is fixed, and its second boundary, whose atoms are held, is 13.2 Å away. The learned potential PET-MAD proposed forms at the boundary from 52 starts. r²SCAN relaxed 6 of those forms, mostly the likeliest to be lowest. The perfect crystal, in a cell of 108 sites, was searched likewise. Throughout, the perfect crystal included, the guest replaces one Al atom. It may prefer another sort of site, which isn't compared here. A guest beside a vacancy wasn't tried, and a large one may lie lower there. Relaxations ran to 0.015 eV/Å, looser than the program's default, on 3 k-points with a Gaussian smearing of 0.25 eV. Each energy is a single point on 18 k-points, at a smearing of 0.15 eV, with a search for lower electronic states, extrapolated to no smearing. In those the program solves a few k-points and interpolates to the rest, which isn't its default, and the search's trials take a coarser mesh. The other cells' meshes are about as dense. The other methods are such single points on r²SCAN's lowest structures, scaled to their own volume of Al3Sc: PBEsol (360 eV, lengths × 0.9961) and RPBE (360 eV, lengths × 1.0128). Neighbours are an element's atoms up to 1.25 times as far as its nearest. A Bader charge is left out where the program warned that the basins are ill-defined. A segregation energy is a form's energy less that of the guest's lowest form in the perfect crystal, so a negative one means that the boundary binds it. Whether the guest would dissolve or precipitate isn't tested.", "known_errors": "In our tests on 6 cases in conducting compounds, twice the area moved the lowest segregation energy by 0.03 eV on average (3% of the mean size, and at most 0.05 eV), and the change in the work of separation by 0.02 eV on average (2% of the mean size, and at most 0.03 eV). Harder searches on other potentials found a form over 0.05 eV lower, in the bulk or at the boundary, in 1 of 20 random cases, and on the faces in 1 of 20. The wider cells were of NiAl, RuAl and TiN, the searches were in those, ZrN and TaN, and neither had a silicide or an antisite.", "lab_check": "Too few measurements could be compared to pass or fail our segregation energies in conducting compounds. Against the only one, a loosely measured free energy in NiAl, r²SCAN bound the guest too strongly, by 438% of the measured size.", "clean_boundary": {"method": "r²SCAN", "crystal": "L12", "sigma": 5, "disorientation_deg": 36.87, "energy_J_m2": 0.9, "excess_volume_A": 0.41, "work_of_separation_J_m2": 2.28, "roomiest_hole_radius_A": 2.34, "roomiest_hole_radius_in_the_bulk_A": 2.04, "repeat_in_coincidence_cells": 1, "found_by": "A search of 1,721 trials on interatomic potentials, ranked by the learned PET-MAD, varied the grains' slide, the boundary's number of atoms and its repeat, at the crystal's composition. r²SCAN relaxed the lowest candidates, and this is the lowest of those that ended soundly, or the simplest that ties with it. Another form lies within 3% of its energy."}, "in_the_perfect_crystal": [{"form": "in place of Al", "r²SCAN": {"site_without_the_guest": {"neighbours": "4 Sc at a mean 2.89 Å and 8 Al at a mean 2.89 Å", "Voronoi_volume_A3": 17.1}, "guest_to_neighbours_A": {"Al": [2.77, 2.77, 2.77, 2.77, 2.77, 2.77, 2.77, 2.77], "Sc": [2.92, 2.92, 2.92, 2.92]}, "guest_Voronoi_volume_A3": 15.8, "largest_move_of_the_host_A": 0.12, "guest_Bader_charge_e": -1.16}}], "at_the_boundary": [{"form": "in place of Al, 0.2 Å from the plane (the roomiest site)", "such_places_per_nm2": 5.36, "r²SCAN": {"site_without_the_guest": {"neighbours": "6 Al at a mean 2.71 Å and 4 Sc at a mean 3.19 Å", "Voronoi_volume_A3": 18.8}, "guest_to_neighbours_A": {"Al": [2.41, 2.44, 2.45, 2.57, 2.57, 2.58], "Sc": [3.06, 3.07, 3.44, 3.45]}, "guest_Voronoi_volume_A3": 16.3, "largest_move_of_the_host_A": 0.28, "segregation_energy_eV": -0.96}}, {"form": "in place of Al, 1.3 Å from the plane", "such_places_per_nm2": 5.36, "r²SCAN": {"site_without_the_guest": {"neighbours": "6 Al at a mean 2.77 Å and 4 Sc at a mean 2.91 Å", "Voronoi_volume_A3": 17.1}, "guest_to_neighbours_A": {"Al": [2.45, 2.47, 2.52, 2.54, 2.55], "Sc": [2.82, 2.83, 2.94, 2.94]}, "guest_Voronoi_volume_A3": 15.1, "largest_move_of_the_host_A": 0.29, "guest_Bader_charge_e": -2.25, "segregation_energy_eV": -0.66}}, {"form": "in place of Al, 1.9 Å from the plane", "such_places_per_nm2": 5.36, "r²SCAN": {"site_without_the_guest": {"neighbours": "8 Al at a mean 2.85 Å and 4 Sc at a mean 3.06 Å", "Voronoi_volume_A3": 17.5}, "guest_to_neighbours_A": {"Al": [2.47, 2.47, 2.57, 2.57, 2.71, 2.71, 2.84, 2.84], "Sc": [2.94, 2.98, 3.35, 3.41]}, "guest_Voronoi_volume_A3": 14.9, "largest_move_of_the_host_A": 0.5, "segregation_energy_eV": -0.64}}, {"form": "in place of Al, 2.2 Å from the plane", "such_places_per_nm2": 5.36, "r²SCAN": {"site_without_the_guest": {"neighbours": "6 Al at a mean 2.77 Å and 4 Sc at a mean 2.90 Å", "Voronoi_volume_A3": 17.2}, "guest_to_neighbours_A": {"Al": [2.44, 2.5, 2.51, 2.51, 2.53], "Sc": [2.87, 2.87, 2.88, 2.88]}, "guest_Voronoi_volume_A3": 15.0, "largest_move_of_the_host_A": 0.32, "guest_Bader_charge_e": -2.38, "segregation_energy_eV": -0.52}}, {"form": "in place of Al, 2.9 Å from the plane", "such_places_per_nm2": 5.36, "r²SCAN": {"site_without_the_guest": {"neighbours": "8 Al at a mean 2.88 Å and 4 Sc at a mean 3.00 Å", "Voronoi_volume_A3": 17.5}, "guest_to_neighbours_A": {"Al": [2.56, 2.69, 2.75, 2.77, 2.77, 2.77, 2.78, 2.78], "Sc": [2.93, 2.93, 3.2, 3.2]}, "guest_Voronoi_volume_A3": 15.9, "largest_move_of_the_host_A": 0.24, "segregation_energy_eV": -0.22}}, {"form": "in place of Al, 3.8 Å from the plane (the tightest site)", "such_places_per_nm2": 5.36, "r²SCAN": {"site_without_the_guest": {"neighbours": "8 Al at a mean 2.86 Å and 4 Sc at a mean 2.94 Å", "Voronoi_volume_A3": 16.9}, "guest_to_neighbours_A": {"Al": [2.53, 2.54, 2.73, 2.73, 2.79, 2.79, 2.88, 2.88], "Sc": [2.91, 2.95, 2.98, 3.08]}, "guest_Voronoi_volume_A3": 15.5, "largest_move_of_the_host_A": 0.19, "segregation_energy_eV": -0.21}}], "lowest_form": {"segregation_energy_eV": {"r²SCAN": -0.96, "PBEsol": -0.91, "RPBE": -0.81}, "agreement": "The methods agree on the sign. In r²SCAN, PBEsol and RPBE the boundary binds the guest. They span 0.15 eV, or 16% of the largest."}, "cohesion": {"method": "The cell is parted at the weakest cut that was found for the clean boundary (others may be as weak) by 13 Å of vacuum, with a dipole correction, and relaxed. The change in the work of separation is the guest's energy on the faces less that in its lowest form at the boundary (Rice and Wang's measure), so a positive one strengthens it and a negative one embrittles it. This is ideal brittle parting, with no plasticity, and it matters only as far as the guest gathers there. r²SCAN relaxed 6 of the potential's forms on the faces.", "lab_check": "Too few measurements could be compared to pass or fail our changes to cohesion in conducting compounds. r²SCAN had the right sign for 0 of 2 guests that mechanical tests find to strengthen NiAl's boundaries, or for 2 of 2 with the guest left where the cut finds it. No other compound was checked.", "with_the_guest_in_its_lowest_form_on_or_just_under_either_face": {"form": "1.8 Å beneath the outermost plane of a face that ends in Al, though open to the vacuum, with one Al site left empty 1.9 Å away", "r²SCAN": {"site_without_the_guest": {"neighbours": "4 Al at a mean 2.77 Å and 2 Sc at a mean 2.89 Å"}, "guest_off_that_site_A": 1.94, "guest_to_neighbours_A": {"Al": [2.25, 2.29, 2.3, 2.3, 2.33]}, "largest_move_of_the_host_A": 0.49, "change_in_work_function_eV": -0.27, "segregation_energy_eV": 0.02}, "change_in_work_of_separation_eV_per_guest": {"r²SCAN": 0.98, "PBEsol": 1.08, "RPBE": 0.98}, "at_this_coverage": {"r²SCAN": {"J_m2": 0.14, "percent_of_the_clean_work": 6.1}}, "agreement": "The methods agree on the sign. In r²SCAN, PBEsol and RPBE it raises the work of separation of the boundary. They span 0.10 eV, or 9% of the largest."}, "with_the_guest_left_where_that_cut_finds_it": {"form": "in place of Al, 0.7 Å beneath the outermost plane of a face that ends in Al, though open to the vacuum", "r²SCAN": {"site_without_the_guest": {"neighbours": "4 Al at a mean 2.77 Å and 2 Sc at a mean 2.89 Å"}, "guest_off_that_site_A": 0.74, "guest_to_neighbours_A": {"Al": [2.28, 2.41, 2.41, 2.45], "Sc": [2.77, 2.77]}, "largest_move_of_the_host_A": 0.17, "guest_Bader_charge_e": -2.28, "change_in_work_function_eV": -0.2, "segregation_energy_eV": 0.29}, "change_in_work_of_separation_eV_per_guest": {"r²SCAN": 1.25, "PBEsol": 1.23, "RPBE": 1.11}, "at_this_coverage": {"r²SCAN": {"J_m2": 0.18, "percent_of_the_clean_work": 7.8}}, "agreement": "The methods agree on the sign. In r²SCAN, PBEsol and RPBE it raises the work of this parting, which isn't the easiest. They span 0.14 eV, or 11% of the largest."}}, "structure": {"about": "The lowest form at the boundary, relaxed in r²SCAN, in Å, from the guest outwards. The boundary is normal to z.", "cell": [[12.26, 0.0, 0.0], [0.0, 9.138, 0.0], [0.0, 0.0, 26.415]], "atoms": "Ni 0.00 0.00 0.00; Al 0.00 1.93 1.45; Al 0.00 -0.81 2.30; Al 0.00 -2.32 -0.80; Al 0.00 0.97 -2.38; Al -1.98 -0.72 -1.47; Al 1.99 -0.72 -1.48; Sc -2.07 2.19 -0.54; Sc 2.08 2.19 -0.54; Sc -2.10 -2.45 1.20; Sc 2.11 -2.45 1.20; Al 0.00 -1.71 -3.51; Sc -2.05 1.03 3.24; Sc 2.06 1.03 3.24; Al -4.10 -0.03 0.13; Al 4.11 -0.03 0.13; Al 0.00 3.65 -1.96; Al 0.00 4.54 0.46; Al 0.01 -3.51 3.12; Al -2.01 3.76 2.19; Al 2.02 3.76 2.20; Sc -2.01 -3.53 -2.58; Sc 2.02 -3.53 -2.58; Sc -2.03 0.10 -4.40; Sc 2.04 0.10 -4.40; Al -4.10 2.08 1.57; Al 4.11 2.08 1.57; Al -4.08 -2.48 -0.94; Al -2.00 -1.72 4.09; Al 2.01 -1.72 4.09; Al 4.09 -2.48 -0.94; Al -4.07 1.02 -2.52; Al 4.08 1.02 -2.52; Al -4.09 -0.88 2.58; Al 4.10 -0.88 2.58; Al -2.04 2.82 -3.49; Al 2.04 2.82 -3.49; Al 0.00 2.85 4.11; Al 0.00 0.11 5.04; Al 0.00 1.93 -5.30; Al -4.07 -1.71 -3.54; Al 4.07 -1.71 -3.54; Al -4.09 3.70 -1.95; Al 4.09 3.70 -1.95; Al -4.09 4.53 0.51; Al 4.10 4.53 0.51; Al -4.08 -3.55 3.17; Al 4.10 -3.55 3.17; Al 0.00 -4.43 -4.46; Al -2.03 -2.63 -5.35; Al 2.04 -2.63 -5.35; Al 0.00 -0.81 -6.26; Al -6.13 -0.77 -1.59; Al 0.00 -2.64 5.94; Al -4.08 2.86 4.19; Al 4.09 2.86 4.19; Sc -6.13 2.17 -0.55; Al -4.08 0.13 5.11; Al 4.09 0.13 5.11; Al -2.03 1.94 5.98; Al 2.03 1.94 5.98; Sc -6.13 -2.42 1.19; Al -4.08 1.93 -5.31; Al 4.09 1.93 -5.31; Sc -2.03 -4.47 5.02; Sc 2.04 -4.47 5.02; Sc -6.13 1.03 3.28; Sc -2.03 -0.80 6.88; Sc 2.04 -0.80 6.88; Al -4.07 -4.43 -4.47; Al 4.08 -4.43 -4.47; Al -2.04 1.02 -7.16; Al -4.08 -0.80 -6.27; Al 2.05 1.02 -7.16; Al 4.08 -0.80 -6.27; Sc -6.13 -3.53 -2.63; Sc -6.13 0.10 -4.41; Al -6.13 3.80 2.24; Sc -2.04 3.76 -6.27; Sc 2.04 3.76 -6.27; Al -6.13 -1.74 4.15; Al -6.13 2.83 -3.51; Al -4.07 -2.63 5.94; Al 4.08 -2.63 5.94; Al 0.00 3.77 6.88; Al 0.00 1.03 7.84; Al 0.00 -3.54 -7.22; Al 0.00 2.83 -8.06; Sc -2.04 -1.71 -8.13; Sc 2.05 -1.71 -8.13; Al -6.13 -2.62 -5.37; Al -2.04 -3.54 7.79; Al -6.13 1.94 6.01; Al 2.05 -3.54 7.79; Al -4.08 3.77 6.90; Al 0.00 -1.73 8.69; Al 4.08 3.77 6.90; Al -4.08 1.03 7.86; Al 4.09 1.03 7.86; Al 0.00 0.11 -9.00; Al -4.08 -3.54 -7.22; Al 4.09 -3.54 -7.22; Sc -6.13 -4.47 5.05; Sc -6.13 -0.80 6.91; Sc -2.04 2.87 8.76; Sc 2.04 2.87 8.76; Al -4.08 2.83 -8.06; Al 4.09 2.83 -8.06; Al -6.13 1.02 -7.17; Sc -6.13 3.77 -6.27; Al -4.08 -1.73 8.69; Al 4.08 -1.73 8.69; Al -4.08 0.11 -9.00; Al 4.09 0.11 -9.00; Al -2.04 0.13 9.68; Al 2.04 0.13 9.68; Al -2.04 -4.44 -9.05; Al 2.05 -4.44 -9.05; Sc -2.04 1.93 -9.91; Sc 2.05 1.93 -9.91; Sc -6.13 -1.70 -8.13; Al 0.01 -2.63 -10.02; Al -6.13 -3.54 7.80; Al 0.00 -4.46 9.62; Al 0.00 1.93 10.65; Sc -2.04 -2.64 10.53; Sc 2.05 -2.64 10.53; Sc -6.13 2.87 8.76; Al -4.08 -2.63 -10.02; Al 4.09 -2.63 -10.02; Al -2.04 -0.82 -10.96; Al 2.05 -0.82 -10.96; Al 0.00 -0.74 11.26; Al 0.01 3.83 -10.63; Al -4.08 -4.46 9.63; Al 4.09 -4.46 9.63; Al -6.13 0.13 9.69; Al -4.08 1.94 10.65; Al 4.09 1.94 10.65; Al 0.00 0.92 -11.63; Al -6.13 -4.44 -9.05; Sc -6.12 1.93 -9.91; Al -4.08 -0.74 11.26; Al 4.09 -0.74 11.26; Al -4.08 3.83 -10.63; Al 4.09 3.83 -10.63; Al -2.04 3.75 11.59; Al 2.05 3.75 11.59; Al -4.08 0.92 -11.63; Al 4.09 0.92 -11.63; Sc -6.13 -2.64 10.53; Al -6.12 -0.82 -10.96; Sc -2.04 -3.75 -12.02; Sc 2.05 -3.75 -12.02; Al 0.00 -1.55 -12.68; Al 0.00 -3.64 12.26; Sc -2.04 0.82 12.65; Sc 2.05 0.82 12.65; Al -4.08 -1.55 -12.68; Al 4.09 -1.55 -12.68; Al -4.08 -3.64 12.26; Al 4.09 -3.64 12.26; Al 0.00 3.02 -13.11; Al -6.12 3.75 11.59; Sc -6.12 -3.75 -12.02; Al -4.08 3.02 -13.11; Al 4.09 3.02 -13.11; Sc -6.12 0.82 12.65"}, "run_times": ["relaxations with the learned potential PET-MAD, which propose the guest's sites, 3 runs (108 to 168 atoms): 79 to 311 s each on 16 vCPUs (AMD EPYC).", "r²SCAN relaxation, 12 runs (108 to 168 atoms): 88 to 524 s each on 8 vCPUs (AMD EPYC).", "r²SCAN single point, with a search for lower electronic states, in the DFT code (108 atoms): 342 s on 8 vCPUs (AMD EPYC).", "r²SCAN single point, with a search for lower electronic states, in the DFT code, 4 runs (108 to 168 atoms): 22 to 47 s each on one H100.", "PBEsol stresses of the perfect crystal, for its lattice, in the DFT code (4 atoms): 5 s on 16 vCPUs (AMD EPYC).", "PBEsol single point, with a search for lower electronic states, in the DFT code, 2 runs (108 atoms): 92 to 120 s each on 8 vCPUs (AMD EPYC).", "RPBE stresses of the perfect crystal, for its lattice, in the DFT code (4 atoms): 5 s on 16 vCPUs (AMD EPYC).", "RPBE single point, with a search for lower electronic states, in the DFT code, 2 runs (108 atoms): 97 to 112 s each on 8 vCPUs (AMD EPYC).", "r²SCAN single point, with a search for lower electronic states, in the DFT code (168 atoms): 729 s on 16 vCPUs (AMD EPYC).", "r²SCAN single point, with a search for lower electronic states, in the DFT code, 7 runs (168 atoms): 27 to 50 s each on one H200.", "PBEsol single point, with a search for lower electronic states, in the DFT code, 2 runs (168 atoms): 20 to 25 s each on one H100.", "PBEsol single point, with a search for lower electronic states, in the DFT code, 3 runs (168 atoms): 19 to 40 s each on one H200.", "RPBE single point, with a search for lower electronic states, in the DFT code, 4 runs (168 atoms): 17 to 29 s each on one H200.", "r²SCAN relaxation, 3 runs (168 atoms): 16 to 21 s each on one H200.", "r²SCAN relaxation, 4 runs (168 atoms): 13 to 19 s each on one H100.", "RPBE single point, with a search for lower electronic states, in the DFT code (168 atoms): 26 s on one H100."]}